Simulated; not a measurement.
{"formula": "Li2PuZr2S6", "space_group": "C2/m", "property": "relaxed structure and formation energy", "method": {"name": "r²SCAN", "program": "dft", "known_error": "On compounds of Pa to Cm in our tests, with or without rVV10, it missed over 50 measured formation enthalpies by 0.07 to 0.08 eV per atom and 147 volumes by 2.2% on average."}, "notes": ["A learned potential took the relaxation's first steps, and DFT finished it. No distortion of lower symmetry was looked for, except any that an order of spins or orbitals brings, so the crystal may be unstable against one.", "The values with spin–orbit coupling rest on a further run, with no atom moved and the spins started along c. All the others leave it out. With Pa to Cm we haven't tested the coupling's effect on the formation energy against measurement, and it can differ much between functionals and between programs.", "The hull is built from a list of measured and predicted phases of these elements, in the same method. Most of those were relaxed by a learned potential and then loosely by DFT, which in a few left the potential's cell as it was.", "In our tests the cohesive energies of 22 transition metals missed by 0.4 eV per atom on average, and a compound carries its elements' errors in proportion.", "In our tests the cohesive energies of Th to Cm missed by up to 1 eV per atom.", "The density takes Pu's mass number as 244.", "The states at the Fermi level are averaged over about 0.1 eV.", "A label such as S1 counts that element's sites, in the structure's order.", "Our list of phases has no other structure of this formula, so none was compared.", "A partly filled 5f shell has several states in r²SCAN, and a calculation can end in one that is up to 0.1 eV per atom above the lowest, with another gap and another ranking of the magnetic orders. In our tests, r²SCAN's volumes for metals with moments on plutonium ran from 6% too small to 10% too large.", "The moments on plutonium are the spins alone, without the orbital moment, which opposes the spin and is usually as large or larger. The real moments on plutonium, and their order, may be quite different, and in many such metals they vanish. With five 5f electrons plutonium's real moment is about 1 μB at most, and with six it is zero, so a larger spin here doesn't mean a larger real moment.", "Plutonium has no stable isotope, so this crystal is radioactive.", "DFT can miss strong correlation in the 5f bands of plutonium, so the real states at the Fermi level may be quite different.", "r²SCAN can give a metal moments that are too large, or that the real one lacks, and can choose the wrong order."], "structure": {"cell": {"a": 6.511, "b": 11.504, "c": 6.537, "beta": 109.96}, "sites": [["Li", "4g", 0, 0.1679, 0], ["Pu", "2c", 0, 0, 0.5], ["Zr", "4h", 0, 0.3357, 0.5], ["S", "4i", 0.2679, 0, 0.2541], ["S", "8j", 0.2468, 0.3205, 0.2585]], "relaxed_in": "r²SCAN", "before_relaxation": {"source": "a calculated one from the Alexandria database", "space_group": "C2/m", "cell": {"a": 6.522, "b": 11.402, "c": 6.544, "beta": 109.68}, "sites": [["Li", "4g", 0, 0.1675, 0], ["Pu", "2c", 0, 0, 0.5], ["Zr", "4h", 0, 0.335, 0.5], ["S", "4i", 0.2647, 0, 0.2539], ["S", "8j", 0.2466, 0.3234, 0.2569]]}}, "values": {"formation_energy_eV_per_atom": -1.817, "energy_above_hull_meV_per_atom": 46, "cohesive_energy_eV_per_atom": 5.04, "band_gap_eV": 0.0, "states_at_fermi_level_per_eV_per_atom": 0.32, "unenhanced_sommerfeld_coefficient_mJ_per_K2_per_mol_of_atoms": 0.76, "density_g_per_cm3": 4.57, "volume_Å3_per_atom": 20.92, "magnetic_order": "antiferromagnetic", "kind_of_order_is_decided_in_this_method": true, "net_moment_μB_per_formula_unit": 0.0, "formation_energy_with_spin_orbit_eV_per_atom": -1.81, "band_gap_with_spin_orbit_eV": 0.0, "states_at_fermi_level_with_spin_orbit_per_eV_per_atom": 0.34, "dimensions_of_bonding": 3, "is_polar": false, "nearest_neighbours_Å": {"Li–S": 2.58, "Zr–S": 2.58, "Pu–S": 2.75}, "neighbours": {"Li": "6 S (2 at 2.58, 2 at 2.74 and 2 at 2.75 Å) [LiS₆ octahedron, angles 86 to 94°]", "Pu": "6 S (2 at 2.75 and 4 at 2.77 Å) [PuS₆ octahedron, angles 84 to 96°]", "Zr": "6 S (2 at 2.58, 2 at 2.60 and 2 at 2.61 Å) [ZrS₆ octahedron, angles 86 to 94°]", "S1": "2 Zr at 2.60 Å, 1 Pu at 2.75 Å and 2 Li at 2.75 Å", "S2": "2 Zr at 2.58 and 2.61 Å, 2 Li at 2.58 and 2.74 Å and 1 Pu at 2.77 Å"}, "shortest_distances_of_other_pairs_Å": {"Li–Zr": 3.74, "Li–Li": 3.76, "Pu–Zr": 3.76, "Zr–Zr": 3.78, "Li–Pu": 3.8}, "lowest_mixture_of_other_formulas": [{"formula": "Li2ZrS3", "space_group": "C2/m", "share_of_atoms": 0.545, "formation_energy_eV_per_atom": -1.732, "structure_is_by_analogy": true}, {"formula": "PuZr4S8", "space_group": "R-3m", "share_of_atoms": 0.295, "formation_energy_eV_per_atom": -1.921, "structure_is_by_analogy": true}, {"formula": "Pu3S4", "space_group": "I-43d", "share_of_atoms": 0.159, "formation_energy_eV_per_atom": -2.21, "structure_is_by_analogy": true}], "energy_above_that_mixture_meV_per_atom": 46}, "notes_on_the_results": {"notes": ["Through its 6 S, Li shares edges with 3 Li, 2 Pu and 4 Zr, and corners with 2 Pu and 4 Zr. Through its 6 S, Pu shares edges with 4 Li and 6 Zr, and corners with 4 Li. Through its 6 S, Zr shares edges with 4 Li, 3 Pu and 3 Zr, and corners with 4 Li.", "The formation energy is relative to bcc Li, distorted δ-Pu (not its usual form, antiferromagnetic in r²SCAN, unlike the real metal), ω-Zr (lower in r²SCAN than its usual form) and orthorhombic S₈."]}, "run_times": {"relaxation_and_ground_state": ["The learned potential PET-OMat, first guess at the structure, which DFT may not use (11 atoms): 11 s on 4 vCPUs (Intel Xeon).", "r²SCAN single point (11 atoms, 36 k-points, spin-polarised): 91 s on 4 vCPUs (Intel Xeon).", "r²SCAN single point, 10 runs (spin-polarised): from 50 s (11 atoms, 216 k-points, light settings) to 3.1 min (22 atoms, 108 k-points, light settings) on 16 vCPUs (Intel Xeon), summing to 19 min.", "r²SCAN relaxation (11 atoms, 192 k-points, spin-polarised, 6 steps): 4.6 min on 16 vCPUs (Intel Xeon).", "r²SCAN single point with band energies (22 atoms, 256 k-points, bands at 162 k-points, spin-polarised): 4.4 min on 16 vCPUs (Intel Xeon).", "r²SCAN single point with density of states (22 atoms, 45 k-points, 360-point k-mesh for the density of states, spin-polarised): 79 s on 16 vCPUs (Intel Xeon).", "r²SCAN+SOC single point with density of states (22 atoms, 45 k-points, 360-point k-mesh for the density of states): 17 min on 16 vCPUs (Intel Xeon).", "Together these used 13 vCPU-hours."]}}